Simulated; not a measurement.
{"formula": "In2Ta3Cl9", "space_group": "C2/m", "property": "point defect", "of": {"defect": "Ta vacancy", "site": ["Ta", "8j", 0.1274, 0.4035, 0.1417]}, "method": {"name": "r²SCAN+rVV10 supercell at one k-point, searched from several starting structures in PBEsol, corrected for its size, and set against HSE06's band edges", "program": "VASP 6.6.1, with our DFT code for the band edges and the permittivity, and pydefect 0.10.1 for the correction"}, "notes": ["Charges from +3 to −3 were calculated, in a supercell of 56 atoms whose images lie 11.1 Å apart. There, at one mean-value k-point, away from Γ, VASP relaxed 25 defect structures with PBEsol, and then, with r²SCAN+rVV10, the best at each charge that the defect held. A relaxation stops, often at its first step in the second functional, once it is predicted to gain under 4 meV more in the first or 8 meV in the second, and that gain is counted. One that runs out of steps may have up to 50 meV left. The size correction (after Kumagai and Oba) uses a static permittivity of 9.7 to 12.4 by axis. Of two sites it is on the one that is lowest at a charge of +1, by 0.24 eV in PBEsol. Its other charges were started only there, and on another site its levels may differ.", "Cl₂ is taken as no richer than at 1000 K and 1 bar, and all else is at 0 K.", "The remaining notes are on the crystal's structure and ground state.", "The gap of a halide in r²SCAN+rVV10 is typically 25 to 35% too narrow, by our tests.", "With spin–orbit coupling a gap in r²SCAN+rVV10 is usually too narrow, so it needn't be nearer the real one than the gap without."], "structure": {"cell": {"a": 11.067, "b": 14.834, "c": 9.483, "beta": 117.2}, "sites": [["In", "8j", 0.1007, 0.1477, 0.34], ["Ta", "4i", 0.3992, 0, 0.1345], ["Ta", "8j", 0.1274, 0.4035, 0.1417], ["Cl", "4g", 0, 0.2686, 0], ["Cl", "4i", 0.1908, 0, 0.6609], ["Cl", "4i", 0.2698, 0, 0.3022], ["Cl", "8j", 0.033, 0.3838, 0.3294], ["Cl", "8j", 0.2096, 0.2218, 0.6745], ["Cl", "8j", 0.2288, 0.1163, 0.9908]], "relaxed_in": "r²SCAN+rVV10", "starting_structure": "a calculated one from the Materials Project"}, "values": {"host_band_gap_eV": 1.67, "stable_charges": [0, -1, -2, -3], "further_charges_may_be_stable": true, "transition_levels": [{"charges": "0/-1", "above_valence_band_eV": 0.41, "below_conduction_band_eV": 1.26}, {"charges": "-1/-2", "above_valence_band_eV": 0.6, "below_conduction_band_eV": 1.06}, {"charges": "-2/-3", "above_valence_band_eV": 1.55, "below_conduction_band_eV": 0.12}], "formation_energy_with_fermi_level_at_valence_band_top_eV": {"0": 2.81, "-1": 3.22, "-2": 3.83, "-3": 5.37}, "formation_energy_with_fermi_level_in_mid_gap_eV": 2.16, "growth_for_these_energies": {"favours_the_defect": "most", "chemical_potentials_from_elements_at_0_K_eV": {"Ta": -0.83}, "in_equilibrium_with": ["solid In₇Cl₉ from the Materials Project", "solid InTa₆Cl₁₈ (structure by analogy)"]}, "opposite_growth": {"chemical_potentials_from_elements_at_0_K_eV": {"Ta": -0.22}, "in_equilibrium_with": ["elemental In", "solid Ta₂Cl₅ from the Materials Project"], "adds_to_formation_energy_eV": 0.62}, "unpaired_electrons": {"0": 3, "-1": null, "-2": 3, "-3": null}, "capture_of_a_carrier": {"charge_before": -1, "captures": "electron", "zero_phonon_line_eV": 1.06, "relaxation_energy_eV": 0.36, "mean_phonon_energy_meV": 29, "huang_rhys_factor": 12.5, "classical_barrier_to_nonradiative_capture_eV": 0.34, "emission_peak_if_radiative_eV": 0.7, "emission_width_at_300_K_eV": 0.34}}, "ground_state": {"method": "r²SCAN+rVV10", "program": "our DFT code", "energy_above_hull_meV_per_atom": 0, "magnetic_order": "none"}, "notes_on_the_results": {"notes": ["Aligned by the mean electrostatic potential, HSE06's valence-band top lies 0.12 eV below r²SCAN+rVV10's, and its conduction-band bottom 0.27 eV above r²SCAN+rVV10's, whose gap is 1.28 eV with the supercell's settings. These values leave out spin–orbit coupling, which narrows the ground state's gap by 0.12 eV. Unless it is said below, a deep level stays put while those edges move, so its depth changes by that edge's shift.", "At a charge of 0, with three unpaired electrons and 85% of the atoms' spin on four Ta, its 5 nearest Cl (at first 2.46 to 2.62 Å away) move by up to 0.5 Å outwards and 0.1 Å inwards, and its 4 nearest Ta (at first 2.87 Å away) move by under 0.05 Å on average. At a charge of −1, with two unpaired electrons and 87% of the atoms' spin on four Ta, its 5 nearest Cl (at first 2.46 to 2.62 Å away) move by up to 0.5 Å outwards and 0.1 Å inwards, and its 4 nearest Ta (at first 2.87 Å away) move by under 0.05 Å on average. At a charge of −2, with three unpaired electrons and 85% of the atoms' spin on four Ta, one In atom nearby moves 1.0 Å towards the site, and then has 3 Cl at 2.80 to 3.04 Å, while one other In atom moves 0.6 Å towards the site. At a charge of −3, with two unpaired electrons and 80% of the atoms' spin on four Ta, one In atom nearby moves 1.0 Å towards the site, and then has 5 Cl at 2.83 to 3.45 Å, while one other In atom moves 0.8 Å towards the site.", "At a charge of −1 the defect can capture an electron from the conduction-band bottom, which frees 1.06 eV. The atoms then move, by 5.2 amu^½ Å in mass-weighted distance, and give 0.36 eV to phonons, so the emission peaks at 0.70 eV. Of that relaxation, 0.18 eV is the correction for the cell's size, mostly for the ions' polarisation beyond it. The motion and its forces are only those within the cell. By the forces that set off that motion, the phonons' mean energy is 29 meV, and so the Huang–Rhys factor is 12. That makes the band 0.24 eV wide at half its height in the cold, and 0.34 eV at 300 K. The two states' parabolas cross 0.34 eV up, which is the classical barrier to capture without light. Any error in HSE06's gap passes into these energies. Stiff modes rule the phonons' mean energy, so the Huang–Rhys factor is a lower bound. The electron is taken from its band's edge, though by this method it first traps itself in this crystal, by perhaps 0.26 eV, which would lower the zero-phonon line by as much. In our tests in GaN, this method's emission peaks were 0.15 to 0.9 eV too low.", "The spin isn't settled, since with no unpaired electrons the charge of −1 lies only about 0.06 eV higher than with two; and with no unpaired electrons the charge of −3 lies only about 0.13 eV higher than with two. That near the conduction-band bottom, and at so high a charge, (−2/−3) may not lie in the gap at all, given the error of the correction for the cell's size.", "Two or more of the vacancy's holes can bond the anions around it in many ways, and the search began from few of those. In our tests on cations' vacancies a wider one lowered some states by over 1 eV, and changed the stable charges of 25 of 38, mostly by adding a positive one low in the gap. So at the charges that hold that many holes the energy may be too high, and a stable charge or a level may be missing or wrong. A separate search, for the crystal's doping limits, found this defect lower, with a formation energy at the valence-band top of 4.93 eV at a charge of −3, though perhaps on another site. So a stable charge or a level may be missing or wrong here.", "The size correction reaches 2.0 eV, so the energy at a charge of −3 is less sure. The level (−2/−3) lies inside r²SCAN's own conduction band, and would leave the gap if it moved with that edge to HSE06's. By this method, the last electron at a charge of −3 is bound hardly more deeply, if at all, than one that traps itself in the perfect crystal, which gains perhaps 0.26 eV with its self-interaction avoided. So it may belong or pass to the host, and that charge may not be stable. The charge −1 is stable by only 0.10 eV, which is within this method's error, so it may not be stable at all. Each charge's spin was chosen at a k-point that splits degenerate levels, and in PBEsol unless another came close there, so a higher one may be the true one. Only the nearest neighbours are listed, so longer bonds may be left out."], "on_the_method": {"known_error": "This sort of defect wasn't checked systematically, but donors' levels deeper than 0.1 eV were 0.4 eV from measured ones on average, and anion vacancies' 0.6 eV; formation energies were 0.5 eV off for Schottky and Frenkel pairs, nearly all in halides, and a like calculation of neutral oxygen vacancies was 0.8 eV off."}}, "run_times": {"this_property": ["Our DFT code, r²SCAN single point (28 atoms, 16 k-points): 22 s on 4 vCPUs (AMD EPYC).", "Our DFT code, r²SCAN single point (28 atoms, 60 k-points): 17 s on 16 vCPUs (AMD EPYC).", "Our DFT code, r²SCAN single point with band energies, 2 runs (28 atoms, 16 k-points): 15 s (bands at 15 k-points) and 21 s (bands at 45 k-points) on 16 vCPUs (AMD EPYC).", "Our DFT code, HSE06 single point with band energies (28 atoms, 3×3×3 k-mesh, bands at 3 k-points): 4.2 min on 32 vCPUs (AMD EPYC).", "Our DFT code, r²SCAN single point with band energies (28 atoms, 36 k-points, bands at 4 k-points): 8 s on 16 vCPUs (AMD EPYC).", "Our DFT code, r²SCAN DFPT Γ-point phonons, permittivity and Born charges with their ground state (28 atoms, 36 k-points, further k-points of its own for the field's response): 3.1 min on 16 vCPUs (AMD EPYC).", "pydefect, finite-size charge corrections, 31 runs: 2 to 4 s each on 4 vCPUs, summing to 80 s.", "Its runs, timed or not, include those on the perfect crystal, and any on an element, but not those behind its hull of competing phases."]}}